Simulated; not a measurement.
{"formula": "ScPdSn", "space_group": "P-62c", "property": "Bader charges", "method": {"name": "r²SCAN, with Bader's analysis of the density", "program": "our DFT code", "known_error": "In our tests on over 100 crystals, our DFT code's and VASP's mean charges of an element differed by 0.01 e in the median, and by about 0.3 e at most, in perchlorates, where our DFT code's match a calculation with all the electrons."}, "notes": ["Sites are numbered by element in the order of the structure's list, and are given only where an element's atoms differ by 0.05 e or more.", "A Bader charge is not an oxidation state: in a salt it's usually smaller, and in an alloy it also counts how the atoms share the space.", "Our own script averages the atoms' charges, and gives any maximum of the density on a bond between two like atoms of a non-metal or metalloid to those atoms.", "Electrons between the atoms, as in an electride, count as an atom's unless the density has a maximum there.", "The values leave out spin–orbit coupling."], "values": {"mean_charges_e": {"Sc": 1.58, "Pd": -1.33, "Sn": -0.25}, "charges_of_unlike_sites_e": {"Pd1": -1.13, "Pd2": -1.43}, "mean_basin_volumes_Å3": {"Sc": 11.6, "Pd": 23.1, "Sn": 23.5}}, "structure": {"cell": {"a": 7.491, "c": 7.191}, "sites": [["Sc", "6h", 0.0143, 0.4002, 0.25], ["Pd", "2b", 0, 0, 0.25], ["Pd", "4f", "1/3", "2/3", 0.5318], ["Sn", "6g", 0.7249, 0, 0]], "relaxed_in": "r²SCAN", "starting_structure": "a calculated one from the Materials Project"}, "ground_state": {"method": "r²SCAN", "program": "our DFT code", "energy_above_hull_meV_per_atom": 0, "magnetic_order": "none"}, "run_times": {"this_property": ["Our DFT code, r²SCAN single point with Bader charges (18 atoms, 7×7×7 k-mesh): 22 s on 16 vCPUs (AMD EPYC)."]}}